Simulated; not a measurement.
{"material": "amorphous SiO₂/largely crystalline HfO₂ with an oxide layer of 75% Ge and 25% In", "family": "dipole layers between amorphous silica and largely crystalline hafnia", "design": {"dopant": "In", "codopant": "Ge", "share": 75}, "added_cations_1e14_per_cm2": {"Ge": 5.44, "In": 1.81}, "method": "Learned potentials made this structure. NEP89 quenched the two films, and PET-MAD relaxed them, and then, with every mass set to 25 u, melted the middle of the stack at 5000 K, held it at 3200 K for 4.5 ps, cooled it to 1400 K in 9 ps and then to 100 K, and relaxed it. r²SCAN at 500 eV (PAW, Γ point, dipole correction) then relaxed it for up to 12 steps, towards 0.12 eV/Å. Atoms tagged 0 stayed where the potentials put them, and those tagged 2 moved as one body. The undoped stacks' and crystalline oxides' values were calculated beforehand in the DFT code, with the same PAW files. A threshold shift is the vacuum step of a blank, which is the same stack with a layer of HfO₂, less this stack's.", "check_against_measurements": "This method missed its check: for six elements, differences between mean shifts were 0.32 V off, where 0.25 was allowed and predicting no change gives 0.44. That supports a large change's direction, and not its size. The other quantities are unchecked. No measured shift was compared for Ge. No measured shift was compared for In.", "limits": "There is no silicon channel, gate metal or fixed charge, and the layer was put at the interface by hand. The potentials have no explicit long-range electrostatics. PET-MAD's energies favour large dipoles more than r²SCAN's do, so it probably exaggerates differences between layers. The slab's free faces can set its gap. The melt's height is fixed by an assumed volume for each oxide, which the added thickness mostly repeats.", "note": "This is one small glass. Its step scatters from glass to glass by 0.6 to 1.2 V, depending on the layer, so only the mean of many is a prediction. A state's shares are as the DFT code divides it among the atoms, and another division would give other shares.", "zero_of_the_shifts": "The blank only adds HfO₂ to HfO₂, which should shift nothing, yet its vacuum step lies 0.26 ± 0.05 V from that of the stack with no layer, for an unknown cause. So the zero of these shifts is unsure by about that much, and those from the blank were mostly more negative than the measured ones. This layer's mean shift is negative from the blank and positive from the stack with no layer, so the calculation doesn't show which way it moves a threshold.", "threshold_shift_of_all_cells_V": {"mean": -0.107, "standard_error": 0.071, "cells": 124, "mean_from_the_stack_with_no_layer": 0.168}, "r2SCAN": {"vacuum_step_hafnia_less_silica_eV": -1.194, "slab_gap_eV": 3.323, "highest_filled_state_shares": {"O": 0.95, "Si": 0.0, "Hf": 0.04, "In": 0.0, "Ge": 0.0}, "lowest_empty_state_shares": {"O": 0.6, "Si": 0.02, "Hf": 0.09, "In": 0.12, "Ge": 0.17}, "threshold_shift_V": -0.667, "largest_force_left_eV_per_angstrom": 0.089, "dopants": {"Ge": {"effective_coordination_number": 4.05, "oxygen_bond_angstrom": 1.762, "share_of_its_oxygens_on_Si": 0.25, "share_of_its_oxygens_on_Hf": 0.45}, "In": {"effective_coordination_number": 5.48, "oxygen_bond_angstrom": 2.183, "share_of_its_oxygens_on_Si": 0.25, "share_of_its_oxygens_on_Hf": 0.67}}, "Si_O_Si_bridges": 44, "oxygens_on_one_Si": 8, "O_O_bonds": 0}, "structure_from_the_learned_potentials": {"cell_angstrom": [10.5, 10.5, 29.0], "elements": "O O O O Si O Si O O O O O Si O O Si Si Si O Si Si O O O Si O Si O O Si O O O Si O O O O O Si Si O O Si O O O O O Si Si O O O O O O Si Si O Si O O O Si Si O O Si O O Si O Hf Hf O O O O O O O O O O O O Hf O O Hf Hf O O O Hf Hf O O Hf O Hf Hf O Hf Hf Hf Hf O O Hf O Hf O O O O O O O O O O Hf O O O O Hf Hf Hf Hf O O O O Hf O Hf O O Hf O O In O O Ge O O O O O Ge O O In O O Ge O O O Ge Ge Ge O", "tags": "01001111001000010100011011110001001000001110110010001011111100011010110121211222221112211222122211121112112111222212111121112122211212222221211111111111111111111111111", "positions_angstrom": [[7.958, 3.794, 7.629], [6.27, 8.822, 10.046], [5.118, 6.359, 5.329], [9.864, 5.05, 6.078], [2.881, 9.738, 9.555], [0.81, 2.838, 9.782], [3.192, 4.906, 10.836], [5.999, 0.24, 11.941], [9.252, 0.925, 7.78], [0.346, 1.408, 5.647], [4.782, 5.15, 11.026], [6.62, 9.999, 7.643], [1.799, 3.466, 8.591], [5.679, 4.941, 7.417], [5.818, 0.955, 5.47], [0.128, 8.233, 13.65], [1.825, 1.175, 6.325], [6.986, 10.001, 10.942], [1.164, 7.209, 6.536], [4.845, 2.131, 6.02], [5.746, 4.946, 5.785], [6.475, 3.653, 9.724], [4.971, 2.592, 11.615], [1.703, 10.051, 6.33], [0.863, 1.368, 10.507], [4.842, 5.699, 14.06], [8.213, 7.624, 11.943], [6.822, 4.314, 12.439], [5.318, 7.782, 7.658], [0.31, 5.913, 7.11], [3.46, 8.271, 5.984], [2.703, 4.355, 12.332], [8.858, 8.914, 8.809], [5.643, 9.071, 8.592], [2.816, 8.776, 10.865], [2.117, 8.838, 8.409], [7.311, 4.863, 5.32], [4.976, 3.59, 5.268], [1.847, 2.175, 7.613], [2.095, 8.552, 6.81], [9.541, 7.554, 9.397], [0.045, 7.857, 15.262], [7.701, 0.539, 9.926], [9.296, 1.217, 6.15], [9.32, 7.408, 13.091], [3.061, 3.952, 9.516], [4.357, 10.012, 8.91], [9.771, 6.56, 8.135], [8.556, 6.905, 10.518], [6.4, 3.652, 8.101], [5.002, 7.804, 6.058], [8.697, 2.614, 5.574], [0.384, 7.881, 10.232], [8.28, 0.032, 5.601], [2.282, 0.667, 10.04], [0.003, 9.823, 13.448], [2.341, 6.238, 10.619], [8.999, 0.028, 9.081], [5.089, 1.347, 12.657], [1.312, 7.597, 12.703], [6.719, 10.214, 6.005], [3.318, 1.574, 5.747], [5.481, 2.404, 7.53], [10.287, 0.283, 9.991], [10.303, 0.951, 13.444], [8.514, 4.124, 6.132], [0.567, 1.514, 12.095], [6.064, 8.851, 5.381], [5.829, 3.906, 11.18], [8.122, 9.224, 11.77], [1.253, 4.799, 7.842], [1.698, 7.631, 11.134], [6.313, 2.368, 21.908], [8.778, 9.246, 19.717], [7.777, 2.366, 23.301], [2.458, 8.915, 14.68], [10.249, 4.212, 19.944], [1.06, 5.869, 21.911], [1.06, 9.373, 21.908], [1.062, 2.372, 21.918], [9.035, 9.382, 21.71], [3.824, 7.622, 23.667], [2.428, 9.206, 18.008], [7.691, 2.546, 18.103], [1.313, 3.551, 16.875], [6.63, 4.114, 23.73], [3.787, 9.383, 21.711], [0.93, 0.085, 18.448], [5.32, 9.748, 17.968], [3.822, 4.12, 23.677], [5.2, 7.617, 22.201], [7.782, 5.865, 23.299], [6.783, 7.076, 12.458], [1.385, 7.621, 23.72], [9.038, 2.369, 21.718], [5.194, 0.619, 22.2], [6.284, 1.184, 18.402], [2.494, 6.984, 19.53], [4.977, 0.65, 20.058], [10.444, 0.622, 22.203], [10.311, 7.51, 20.113], [4.661, 2.281, 15.94], [4.129, 5.831, 19.481], [6.635, 7.616, 23.726], [0.853, 5.928, 19.279], [3.912, 9.43, 19.502], [7.782, 9.37, 23.297], [8.891, 2.609, 19.607], [7.759, 0.45, 19.576], [10.294, 0.457, 20.039], [2.532, 5.869, 23.297], [6.309, 9.368, 21.911], [2.531, 2.37, 23.305], [9.07, 4.12, 23.674], [0.675, 1.571, 14.711], [1.378, 0.619, 23.729], [6.35, 1.063, 16.38], [3.346, 0.796, 15.862], [9.243, 6.168, 18.046], [7.658, 3.997, 20.208], [9.069, 0.618, 23.675], [6.279, 5.782, 18.427], [6.086, 3.77, 15.939], [8.011, 5.848, 19.664], [6.627, 0.619, 23.726], [1.369, 6.239, 17.26], [3.82, 0.622, 23.673], [1.381, 4.123, 23.732], [10.447, 7.622, 22.198], [3.443, 2.654, 19.671], [9.182, 7.656, 16.714], [10.446, 4.118, 22.206], [7.551, 7.784, 19.842], [9.037, 5.871, 21.714], [9.074, 7.623, 23.667], [3.789, 5.866, 21.714], [2.531, 9.373, 23.295], [3.787, 2.374, 21.719], [5.194, 4.115, 22.205], [10.476, 1.488, 17.486], [6.311, 5.864, 21.915], [5.798, 5.616, 16.532], [9.171, 3.394, 15.728], [7.378, 8.416, 16.549], [7.597, 2.252, 15.06], [2.282, 5.887, 14.933], [4.86, 7.717, 20.051], [0.11, 2.532, 16.062], [7.222, 6.053, 15.072], [2.462, 0.838, 19.464], [4.887, 4.053, 20.147], [9.885, 9.09, 17.915], [4.534, 2.336, 17.986], [6.534, 5.725, 13.496], [3.863, 5.147, 17.319], [3.686, 0.6, 13.045], [2.474, 7.837, 16.383], [8.754, 1.329, 13.609], [2.42, 4.374, 19.459], [3.602, 10.185, 14.552], [3.289, 3.623, 15.098], [5.656, 1.962, 14.049], [5.25, 9.521, 14.848], [2.319, 4.878, 16.447], [3.304, 4.881, 13.864], [5.701, 8.942, 16.43], [4.67, 7.485, 16.562]]}, "structure_after_r2SCAN": {"cell_angstrom": [10.5, 10.5, 29.0], "elements": "O O O O Si O Si O O O O O Si O O Si Si Si O Si Si O O O Si O Si O O Si O O O Si O O O O O Si Si O O Si O O O O O Si Si O O O O O O Si Si O Si O O O Si Si O O Si O O Si O Hf Hf O O O O O O O O O O O O Hf O O Hf Hf O O O Hf Hf O O Hf O Hf Hf O Hf Hf Hf Hf O O Hf O Hf O O O O O O O O O O Hf O O O O Hf Hf Hf Hf O O O O Hf O Hf O O Hf O O In O O Ge O O O O O Ge O O In O O Ge O O O Ge Ge Ge O", "tags": "01001111001000010100011011110001001000001110110010001011111100011010110121211222221112211222122211121112112111222212111121112122211212222221211111111111111111111111111", "positions_angstrom": [[7.958, 3.794, 7.629], [6.315, 8.747, 10.003], [5.118, 6.359, 5.329], [9.864, 5.05, 6.078], [2.888, 9.735, 9.555], [0.863, 2.848, 9.825], [3.322, 4.893, 10.659], [5.937, 0.135, 11.784], [9.252, 0.925, 7.78], [0.346, 1.408, 5.647], [4.908, 5.083, 10.937], [6.62, 9.999, 7.643], [1.799, 3.466, 8.591], [5.679, 4.941, 7.417], [5.818, 0.955, 5.47], [0.336, 8.0, 13.518], [1.825, 1.175, 6.325], [7.022, 9.917, 10.905], [1.164, 7.209, 6.536], [4.845, 2.131, 6.02], [5.746, 4.946, 5.785], [6.531, 3.52, 9.692], [4.971, 2.558, 11.616], [1.703, 10.051, 6.33], [0.901, 1.354, 10.521], [5.078, 5.346, 13.955], [8.271, 7.561, 11.948], [7.012, 4.165, 12.277], [5.318, 7.782, 7.658], [0.31, 5.913, 7.11], [3.46, 8.271, 5.984], [2.759, 4.347, 12.111], [8.858, 8.914, 8.809], [5.643, 9.071, 8.592], [2.822, 8.762, 10.855], [2.117, 8.838, 8.409], [7.311, 4.863, 5.32], [4.976, 3.59, 5.268], [1.847, 2.175, 7.613], [2.095, 8.552, 6.81], [9.55, 7.552, 9.383], [0.285, 7.495, 15.093], [7.748, 0.499, 9.947], [9.296, 1.217, 6.15], [9.4, 7.297, 13.061], [3.155, 3.904, 9.381], [4.357, 10.012, 8.91], [9.771, 6.56, 8.135], [8.587, 6.882, 10.502], [6.4, 3.652, 8.101], [5.002, 7.804, 6.058], [8.697, 2.614, 5.574], [0.431, 7.837, 10.165], [8.28, 0.032, 5.601], [2.315, 0.669, 10.037], [0.164, 9.57, 13.211], [2.527, 6.242, 10.34], [9.032, 0.022, 9.078], [5.096, 1.233, 12.568], [1.398, 7.25, 12.523], [6.719, 10.214, 6.005], [3.318, 1.574, 5.747], [5.481, 2.404, 7.53], [10.339, 0.28, 9.958], [10.404, 0.672, 13.414], [8.514, 4.124, 6.132], [0.59, 1.427, 12.111], [6.064, 8.851, 5.381], [5.903, 3.797, 11.131], [8.123, 9.156, 11.791], [1.253, 4.799, 7.842], [1.781, 7.525, 10.984], [6.444, 1.786, 21.563], [8.875, 8.699, 19.367], [7.909, 1.784, 22.956], [2.417, 8.661, 14.408], [10.376, 3.701, 19.59], [1.191, 5.287, 21.566], [1.191, 8.791, 21.563], [1.194, 1.79, 21.573], [9.167, 8.8, 21.365], [3.955, 7.04, 23.322], [2.468, 8.67, 17.682], [7.91, 1.772, 17.554], [1.749, 2.965, 16.68], [6.761, 3.532, 23.385], [3.918, 8.801, 21.367], [1.02, -0.416, 18.092], [5.353, 9.23, 17.665], [3.953, 3.538, 23.333], [5.331, 7.035, 21.856], [7.914, 5.283, 22.955], [6.873, 6.956, 12.487], [1.516, 7.039, 23.375], [9.169, 1.787, 21.374], [5.325, 0.037, 21.855], [6.334, 0.566, 18.126], [2.695, 6.52, 19.252], [5.052, 0.035, 19.749], [10.575, 0.04, 21.858], [10.404, 6.902, 19.751], [4.77, 1.911, 15.717], [4.328, 5.285, 19.2], [6.766, 7.034, 23.381], [1.09, 5.392, 19.022], [3.966, 8.789, 19.182], [7.914, 8.788, 22.952], [9.065, 1.979, 19.155], [7.885, -0.047, 19.309], [10.44, -0.184, 19.711], [2.663, 5.287, 22.952], [6.441, 8.786, 21.566], [2.662, 1.788, 22.96], [9.201, 3.538, 23.329], [0.836, 1.085, 14.717], [1.509, 0.037, 23.384], [6.314, 0.493, 16.097], [3.436, 0.433, 15.704], [9.186, 5.725, 17.577], [7.813, 3.384, 19.608], [9.2, 0.036, 23.33], [6.365, 5.331, 18.231], [6.279, 3.377, 15.849], [8.242, 5.307, 19.33], [6.758, 0.037, 23.381], [1.496, 5.683, 17.023], [3.951, 0.04, 23.329], [1.513, 3.541, 23.387], [10.578, 7.04, 21.853], [3.543, 2.112, 19.362], [9.155, 7.184, 16.282], [10.577, 3.536, 21.861], [7.697, 7.216, 19.578], [9.168, 5.289, 21.369], [9.205, 7.041, 23.322], [3.921, 5.284, 21.369], [2.662, 8.791, 22.95], [3.918, 1.792, 21.374], [5.326, 3.533, 21.86], [10.562, 1.22, 17.455], [6.442, 5.282, 21.57], [5.959, 5.25, 16.34], [9.496, 3.166, 15.609], [7.415, 8.114, 16.188], [7.817, 1.909, 15.303], [2.475, 5.54, 14.741], [5.038, 7.174, 19.736], [0.334, 2.184, 15.976], [7.514, 5.702, 14.963], [2.544, 0.326, 19.103], [5.035, 3.479, 19.828], [9.906, 8.615, 17.544], [4.729, 1.852, 17.764], [6.761, 5.499, 13.392], [4.058, 4.675, 17.065], [3.669, 0.506, 12.913], [2.491, 7.386, 16.019], [8.876, 1.013, 13.736], [2.583, 3.87, 19.203], [3.587, 9.913, 14.303], [3.464, 3.273, 14.765], [5.787, 1.718, 13.927], [5.181, 9.111, 14.469], [2.52, 4.437, 16.203], [3.516, 4.611, 13.636], [5.728, 8.58, 16.043], [4.761, 7.066, 16.228]]}, "run_times": ["melt and quench of 2 cells with the learned potential PET-MAD, 64 runs (167 atoms): 2,345 to 8,513 s each on 4 vCPUs (AMD EPYC, Intel Xeon).", "r²SCAN relaxation, 126 runs (167 atoms): 116 to 744 s each on 16 vCPUs (AMD EPYC, Intel Xeon).", "HSE06 single point, 4 runs (167 atoms): 436 to 985 s each on 16 vCPUs (AMD EPYC, Intel Xeon).", "r²SCAN relaxation (167 atoms): 988 s on 16 vCPUs (Intel Xeon)."]}